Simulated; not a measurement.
{"formula": "Sr2Pt4AgAs3", "space_group": "P-4m2", "property": "orbital make-up of the electronic states", "method": {"name": "r²SCAN, with Löwdin's projections of the states", "program": "our DFT code", "known_error": "In our tests on 61 crystals, our DFT code and VASP agreed within 0.05 eV on a centre and 1 point on a share nine times in ten, but another choice of orbitals often changes a share by 10 to 60% of itself, and typically moves a centre by 0.1 eV, or by 0.3 for an early metal's d and 0.7 for a metal's p."}, "notes": ["Our DFT code projects the states on free atoms' orbitals, made orthogonal by Löwdin's method, and our own script averages over energy, so counts and shares are approximate.", "A shell's centre is the mean energy of the middle 80% of its filled states, over all its element's atoms, and its marks are the means around their 10% and 90% points. Its count includes its share of the bonds, so a formally empty shell has one too.", "Energies are from the Fermi level, and states are counted down to −12 eV, or −17 for As 4s and As 4p. A shell may have gaps between its marks, so its centre is a mean and needn't be a level. Weight in a distant band can pull a mark far out, and the centre too.", "Densities of states are of both spins, and are converged to about 5%, except beside narrow peaks and in dips. Those at the Fermi level are averaged over about 0.1 eV, so beside a steep edge they take in its tail.", "The rest of the states lies in shells that aren't named, such as most elements' outer s, or in no orbital, as between the atoms. Most metals' empty p shells aren't projected on, so their neighbours' counts and shares take in part of that weight.", "The empty d shell of Sr is projected on for the shares, and not for the counts.", "The d shell of Sr is wide enough to take in part of the neighbours' states, so its weight at the Fermi level can be too high.", "These states are calculated without spin–orbit coupling, which would split Pt 5d."], "structure": {"cell": {"a": 4.471, "c": 10.115}, "sites": [["Sr", "2g", 0, 0.5, 0.2516], ["Pt", "1a", 0, 0, 0], ["Pt", "1b", 0.5, 0.5, 0], ["Pt", "2g", 0, 0.5, 0.6375], ["Ag", "1c", 0.5, 0.5, 0.5], ["As", "1d", 0, 0, 0.5], ["As", "2g", 0, 0.5, 0.8764]], "relaxed_in": "r²SCAN", "starting_structure": "a calculated one from the Alexandria database"}, "values": {"filled_shells": {"Pt 5d": {"electrons_per_atom": 9.1, "centre_eV": -3.43, "lower_mark_eV": -5.5, "upper_mark_eV": -1.5}, "Ag 4d": {"electrons_per_atom": 9.8, "centre_eV": -4.91, "lower_mark_eV": -5.9, "upper_mark_eV": -2.5}, "As 4s": {"electrons_per_atom": 1.7, "centre_eV": -11.87, "lower_mark_eV": -12.8, "upper_mark_eV": -5.3}, "As 4p": {"electrons_per_atom": 3.8, "centre_eV": -4.32, "lower_mark_eV": -6.6, "upper_mark_eV": -0.7}}, "states_at_the_fermi_level_per_eV_per_atom": 0.41, "mean_states_per_eV_per_atom_in_ranges_from_the_fermi_level": {"−1.5 to 0 eV": 0.49, "−0.3 to 0 eV": 0.39, "0 to 0.3 eV": 0.47, "0 to 1.5 eV": 0.35}, "shares_at_the_fermi_level_percent": {"Pt 5d": 38, "As 4p": 30, "Sr 4d": 14, "As 4s": 4, "Ag 4d": 2, "the rest": 13}, "states_at_the_fermi_level_per_eV_per_atom_of_its_element": {"Sr 4d": 0.28, "Pt 5d": 0.39, "Ag 4d": 0.062, "As 4s": 0.061, "As 4p": 0.41}}, "ground_state": {"method": "r²SCAN", "program": "our DFT code", "energy_above_hull_meV_per_atom": 98, "magnetic_order": "none"}, "notes_on_the_results": {"notes": ["Within 1.5 eV of the Fermi level the density of states, per eV and atom and averaged over about 0.1 eV, is highest (0.74) at −0.80 eV. It stays above half of that from −1.33 to +0.42 eV. Within 1.5 eV of the Fermi level it is lowest (0.25) at +0.75 eV."]}, "run_times": {"this_property": ["Our DFT code, r²SCAN single point with density of states, 2 runs (10 atoms, 256 k-points, 1,575-point k-mesh for the density of states): 25 to 28 s each on 16 vCPUs (AMD EPYC).", "Of these, the runs added for the analysis of the shells (methods run: r²SCAN) used 7.5 vCPU-minutes.", "Of these, the runs added for the analysis of the Fermi level (methods run: r²SCAN) used 6.7 vCPU-minutes.", "A calculation may also rest on runs that weren't added for it."]}}